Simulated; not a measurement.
{"formula": "TiSnS3", "space_group": "Pnma", "property": "spin–orbit splittings at the band edges", "method": {"name": "r²SCAN with spin–orbit coupling", "program": "dft", "known_error": "In our tests on 11 semiconductors with no atom heavier than tellurium, r²SCAN's split-off energies were typically 5% under the measured ones (in Carrier and Wei, arXiv:cond-mat/0403409), while its gaps are usually too narrow, and its spin splittings have had only one test against measurement (Sakano et al., arXiv:1205.3005)."}, "notes": ["The bands, and so the gap, were made self-consistent with spin–orbit coupling, with no atom moved.", "The crystal has an inversion, which with time reversal keeps every level twofold, so no band's spins are split.", "Coordinates of k are in the reciprocal axes of the conventional cell."], "caution": "The crystal's structure or ground state is in some doubt; see the notes after the results.", "values": {"r²SCAN_gap_without_the_coupling_eV": 0.39, "r²SCAN_gap_with_the_coupling_eV": 0.39, "valence_top_at": "near k = (0.23, 0, 0)", "conduction_bottom_at": "zone-boundary point k = (0.5, 0, 0)", "valence_spin_splitting_meV": 0, "valence_spin_splitting_coefficient_α_eV_Å": 0, "conduction_spin_splitting_meV": 0, "conduction_spin_splitting_coefficient_α_eV_Å": 0}, "structure": {"cell": {"a": 8.971, "b": 3.563, "c": 13.435}, "sites": [["Ti", "4c", 0.1566, 0.25, 0.0477], ["Sn", "4c", 0.0454, 0.25, 0.6714], ["S", "4c", 0.0139, 0.25, 0.8946], ["S", "4c", 0.1795, 0.25, 0.4915], ["S", "4c", 0.2581, 0.25, 0.2146]], "relaxed_in": "r²SCAN+rVV10", "starting_structure": "a calculated one from the Alexandria database"}, "ground_state": {"method": "r²SCAN+rVV10", "program": "dft", "energy_above_hull_meV_per_atom": 0, "magnetic_order": "none"}, "notes_on_the_results": {"notes": ["Without the coupling, neither edge is a threefold level that lies clear of the other bands, so no split-off energy is given.", "The remaining notes are on the crystal's structure and ground state.", "In r²SCAN+rVV10, a gap as narrow as this crystal's is often half the real one, or less."]}, "run_times": {"this_property": ["r²SCAN single point, 2 runs (20 atoms): 10 s (20 k-points) and 19 s (84 k-points) on 4 vCPUs (AMD EPYC).", "r²SCAN single point with band energies (20 atoms, 60 k-points, bands at 88 k-points): 17 s on 16 vCPUs (AMD EPYC).", "r²SCAN single point with band energies (20 atoms, 60 k-points, bands at 12 k-points): 22 s on 4 vCPUs (AMD EPYC).", "r²SCAN+SOC single point with band energies (20 atoms, 32 k-points, with a search for the band edges over many further k-points): 26 s on 16 vCPUs (AMD EPYC).", "Together these used 15 vCPU-minutes."]}}